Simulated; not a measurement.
{"formula": "Cu2CdSnSe2S2", "space_group": "C2", "property": "point defect", "of": {"defect": "Cu vacancy"}, "method": {"name": "HSE06 supercell at one k-point, with the atoms held where r²SCAN left them after a search in PBEsol, and corrected for its size", "program": "VASP 6.6.1, with our DFT code for the band gap and the permittivities, and pydefect 0.10.1 for the correction"}, "notes": ["A shallow level's depth isn't the hybrid's own, since the model takes its mass and permittivity from the study in r²SCAN.", "The remaining notes are on the crystal's structure and ground state.", "r²SCAN puts Cu's and Ag's filled d levels too high, so such a compound's gap is typically 0.6 to 1.1 eV too narrow, and can close."], "caution": "Some of these results are doubtful; see the notes after them.", "values": {"host_band_gap_eV": 0.86, "stable_charges": [0, -1], "transition_levels": [{"charges": "0/-1", "above_valence_band_eV": 0.04, "below_conduction_band_eV": 0.81, "kind": "shallow acceptor"}]}, "structure": {"cell": {"a": 12.514, "b": 5.706, "c": 5.722, "beta": 116.73}, "sites": [["Cu", "4c", 0.2497, 0, 0.7203], ["Cd", "2a", 0, 0.992, 0], ["Sn", "2b", 0, 0.5105, 0.5], ["Se", "4c", 0.143, 0.2598, 0.8858], ["S", "4c", 0.1374, 0.7453, 0.3945]], "relaxed_in": "r²SCAN", "starting_structure": "a calculated one from the Open Quantum Materials Database"}, "ground_state": {"method": "r²SCAN", "program": "our DFT code", "energy_above_hull_meV_per_atom": 16, "magnetic_order": "none"}, "notes_on_the_results": {"notes": ["Charges from +1 to −1 were calculated, in a supercell of 48 atoms whose images lie 10.6 Å apart. There, at one mean-value k-point, away from Γ, VASP relaxed six defect structures with PBEsol, and then, with r²SCAN, the best at each charge that the defect held. A relaxation stops, often at its first step in the second functional, once it is predicted to gain under 4 meV more in the first or 8 meV in the second, and that gain is counted. One that runs out of steps may have up to 50 meV left. The size correction (after Kumagai and Oba) uses a static permittivity of 12.2 to 12.8 by axis, from our DFT code's perturbation theory with r²SCAN. That functional gives this crystal a direct gap of only 0.12 eV, so the permittivity is a rough one, from a coarse k-mesh that avoids the points of high symmetry.", "VASP then ran HSE06 on two of the defect's structures and on the perfect cell, with the atoms held. Those are the states that were stable in r²SCAN or might become so, and the hybrid hasn't tested any other charge. The valence-band top is the perfect cell's highest level, moved by r²SCAN's step from its k-point to the true top, and the gap of 0.9 eV is HSE06's by our DFT code. These values leave out spin–orbit coupling, which hardly changes the ground state's gap.", "As the Fermi level rises through the gap, the defect's charge goes from 0 to −1. (0/−1) is shallow: no deeper state of its hole was found, and a hydrogen-like model with a calculated band mass of 0.51 free-electron masses binds it by roughly 0.045 eV. No positive state was found to be stable in the gap.", "Counting from the valence-band top, the study from r²SCAN's energies, in the same gap, has (0/−1) shallow, about 0.045 eV from the valence-band top by a hydrogen-like model.", "At a charge of −1, its 2 nearest S (at first 2.28 Å away) move by under 0.05 Å on average, and its 2 nearest Se (at first 2.45 Å away) move about 0.1 Å inwards.", "In HSE06 some of the charge is in a band at a charge of 0, so that state is left out.", "These further numbers aren't settled. A state at a charge of 0 isn't counted, since some of the charge is in a band. If it is counted, then by HSE06's own states, at 0 and −1, (0/−1) lies 0.11 eV above the valence-band top. The energy of so spread a hole depends on the cell. At its one k-point, the perfect crystal's highest filled level lies 0.12 eV below the valence-band top, and the hole gains up to 0.12 eV by exchange with itself."], "on_the_method": {"known_error": "This sort of defect wasn't checked systematically, but donors' levels deeper than 0.1 eV were 0.3 eV from measured ones on average, and anion vacancies' 0.5 eV."}}, "run_times": {"this_property": ["Our DFT code, r²SCAN single point (8 atoms, 48 k-points): 10 s on 4 vCPUs (AMD EPYC).", "Our DFT code, HSE06 single point with band energies, 2 runs (8 atoms, 75 k-points): 2.0 min (bands at 1 k-point) and 2.0 min (bands at 5 k-points) on 16 vCPUs (AMD EPYC).", "Our DFT code, HSE06 single point (8 atoms, 75 k-points): 82 s on 16 vCPUs (AMD EPYC).", "Our DFT code, r²SCAN single point with band energies (8 atoms, 5×5×5 k-mesh, bands at 4 k-points): 16 s on 4 vCPUs (AMD EPYC).", "Our DFT code, r²SCAN DFPT permittivity and Born charges with their ground state (8 atoms, 48 k-points): 2.9 min on 16 vCPUs (AMD EPYC).", "Our DFT code, r²SCAN DFPT Γ-point phonons with their ground state (8 atoms, 48 k-points): 16 min on 16 vCPUs (AMD EPYC).", "pydefect, finite-size charge corrections, 6 runs: 2 to 3 s each on 4 vCPUs (AMD EPYC), summing to 13 s.", "Its runs, timed or not, include those on the perfect crystal, and the semilocal search for the defect's structures."]}}